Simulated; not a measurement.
{"formula": "Ba3SrPt2O9", "space_group": "P-3m1", "property": "magnetic ground state among collinear orders", "method": {"name": "r²SCAN", "program": "dft", "known_error": "On oxides and halides that come out as metals without a U in our tests, it told rightly whether a magnet has a net moment or is an antiferromagnet in 25 of 44, and gave moments to 32 of 38 that have no magnetic order. Its competing phases and elements may have used one too. Put on one zero, their energies agreed within 0.13 meV per atom in nine of ten, but about one magnetic run in fifty ended in another state."}, "notes": ["The moments are spins alone, and a site's is that within a sphere whose radius is about 0.4 of its atom's shortest bond.", "A label such as O1 counts that element's sites, in the structure's order.", "The values with spin–orbit coupling rest on a further run, with no atom moved and the spins started along c. All the others leave it out.", "Without a U, r²SCAN can turn an insulating oxide or halide with moments into a metal.", "r²SCAN can give a metal moments that are too large, or that the real one lacks, and can choose the wrong order."], "caution": "Some of these results are doubtful; see the notes after them.", "values": {"magnetic_order": "ferromagnetic", "kind_of_order_is_decided_in_this_method": true, "net_moment_μB_per_formula_unit": 2.0, "magnetisation_T": 0.1, "site_moments_μB": {"Pt": 0.34, "O1": 0.16, "O2": 0.08}, "spin_polarisation_at_fermi_level_percent": -100, "whole_band_gap_of_the_insulating_spin_eV": 1.85, "with_spin_orbit": {"sizes_of_spin_moments_μB": {"Pt": 0.0, "O": 0.0}, "net_spin_moment_μB_per_formula_unit": 0.0}, "without_it_on_the_same_k_points": {"sizes_of_spin_moments_μB": {"Pt": 0.34, "O": 0.11}, "net_spin_moment_μB_per_formula_unit": 2.0}, "list_of_orders": [{"order": "parallel spins", "energy_meV_per_magnetic_atom": 0}, {"order": "spins opposed in none of the Pt–Pt pairs at 4.10 Å and all at 6.12 Å", "energy_meV_per_magnetic_atom": 9.2}, {"order": "spins opposed in 1/6 of the Pt–Pt pairs at 4.10 Å and 1/3 at 6.12 Å", "energy_meV_per_magnetic_atom": 18.3}, {"order": "spins opposed in 1/3 of the Pt–Pt pairs at 4.10 Å and 1/3 at 6.12 Å", "energy_meV_per_magnetic_atom": 27}]}, "structure": {"cell": {"a": 5.906, "c": 7.372}, "sites": [["Ba", "1a", 0, 0, 0], ["Ba", "2d", "1/3", "2/3", 0.3194], ["Sr", "1b", 0, 0, 0.5], ["Pt", "2d", "1/3", "2/3", 0.845], ["O", "3e", 0.5, 0, 0], ["O", "6i", 0.1809, 0.8191, 0.6933]], "relaxed_in": "r²SCAN", "starting_structure": "a calculated one from the Alexandria database"}, "ground_state": {"method": "r²SCAN", "program": "dft", "energy_above_hull_meV_per_atom": 36}, "notes_on_the_results": {"notes": ["By their coarse meshes of k-points, the list's energies can be several meV off.", "The polarisation is averaged over about 0.1 eV, and is negative since it favours the minority spin.", "The pairs that O bridges at over 140° are Pt–O–Pt at 4.10 Å (180°).", "This is the lowest state found from 12 collinear starts. The list's distances and energies, per Pt, are from rougher runs with fewer k-points, on the structure relaxed from parallel spins. With the full k-points, and relaxed only where that promised a gain, the best other state lies 11.5 meV per Pt higher. The list leaves out further states, from +32 up.", "The Pt ions lie on a symmetry axis and, by a rough count from the net moment, may have their d level partly filled. Uniform strains that split it led to no clearly lower state, but no run started from a Jahn–Teller distortion that alternates from ion to ion. So r²SCAN could have missed a gap that needs such a distortion, or an order of the orbitals or charges.", "The ground state's Fermi level lies about 0.3 eV below a gap of about 1.4 eV, with 2 holes between them for every 15 atoms. It is a half-metal, with its gap in the majority spin.", "Its states at the Fermi level have no value with spin–orbit coupling, since the ground state and the further runs with it and without it don't all have the same net moment, which may or may not be the coupling's doing.", "The moments vanish in a run with spin–orbit coupling, so the magnetic order that is given may exist only without it."]}}